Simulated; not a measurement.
{"formula": "Ti3Mo3Sb2", "space_group": "R32", "property": "Mössbauer parameters", "of": {"nucleus": "121Sb"}, "method": {"name": "r²SCAN", "program": "dft", "known_error": "In our tests its isomer shifts missed 16 measured ones by 0.5 mm/s on average, and its quadrupole couplings missed 83 measured ones of various elements, three of them Sb's, by 10% in the median."}, "notes": ["The parameters are for atoms at rest. Velocities are for the γ ray of 37.13 keV. The coupling is eQVzz, for the ground level's tabulated quadrupole moment Q of −543 mb (Stone, IAEA, INDC(NDS)-0833, 2021).", "The isomer shift is against InSb, from the density at the nucleus by a straight line that is fitted to the measured shifts of 16 sites. In our tests that line put InSb itself at +0.47 mm/s, and not at zero. How well it ranks similar crystals hasn't been tested.", "Spin–orbit coupling is left out, which can move the gradients at and beside Sb. In our tests it moved some heavy elements' by next to nothing, and Bi's in Bi₂Se₃ by over half."], "values": {"sites": {"Sb": {"isomer_shift_mm_per_s": 3.4, "quadrupole_coupling_mm_per_s": -0.64, "Vzz_1e21_V_per_m2": 1.45, "asymmetry": 0, "Vzz_axis": "along c"}}}, "structure": {"cell": {"a": 7.227, "c": 8.84}, "sites": [["Ti", "9d", 0.7428, 0, 0], ["Mo", "9e", 0.2463, 0, 0.5], ["Sb", "6c", 0, 0, 0.2418]], "relaxed_in": "r²SCAN", "starting_structure": "a guess, made by putting other elements into another crystal's structure, and relaxing or resizing it with learned potentials"}, "ground_state": {"method": "r²SCAN", "program": "dft", "energy_above_hull_meV_per_atom": 7, "magnetic_order": "none"}, "notes_on_the_results": {"notes": ["By Löwdin's projections, Sb's valence shell holds 1.40 s and 3.65 p electrons, of which the p orbital along the axis of Vzz holds 1.21 electrons, and the two across it 1.22 each on average. These counts move charge from anions to cations, so they compare only between sites with like neighbours, and to about 0.03 electron. In our tests an imbalance of under 0.2 electron followed the gradient poorly. In a few test crystals an s electron was worth about −19 mm/s of shift, and a p electron +1."]}, "run_times": {"this_property": ["r²SCAN single point with electric field gradients (8 atoms, 3,456 k-points): 34 s on 16 vCPUs (AMD EPYC).", "r²SCAN single point with electric field gradients (8 atoms, 1,458 k-points): 32 s on 4 vCPUs (AMD EPYC).", "r²SCAN single point (8 atoms, 686 k-points): 22 s on 4 vCPUs (AMD EPYC).", "Together these used 13 vCPU-minutes."]}}